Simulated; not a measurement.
{"formula": "Ti3Mo2Pd", "space_group": "P4/mmm", "property": "optical response and colour of a metal", "method": {"name": "r²SCAN", "program": "dft", "known_error": "In our tests on 21 metals, its reflectance near 633 nm missed the measured one by 4 percentage points in the median, but by 19 to 28 in copper, TiN and AuAl₂, and in an earlier test by 38 in VN."}, "notes": ["The spectrum is that of independent particles, without local fields or spin–orbit coupling. The free electrons' damping isn't calculated, but taken as 0.1 eV. The transitions between bands are smeared by 0.1 eV, and their lifetimes, which would smooth peaks and dips, are left out.", "A reflectance is a flat surface's at normal incidence, and the colour is that of its mirror reflection in daylight. They and ε are means over polarisations. The film is free-standing and has that mean ε, and the sunlight is AM1.5G. The sphere is far smaller than the wavelength, and a value for a range is a mean over photon energy. The dip is the lowest clear local minimum from 390 to 750 nm, and its place is only rough.", "The lowest plasmon is taken as the first energy at which ε₁ rises through zero with an ε₂ under 2, or under 5 if that zero is sharp. The strongest peak of energy loss can lie far higher. Over 8 eV ε₁ often grazes zero, so the plasmon can be many eV wide, and another zero could have counted. Its energy hasn't been tested against measurement."], "structure": {"cell": {"a": 3.167, "c": 9.378}, "sites": [["Ti", "1a", 0, 0, 0], ["Ti", "2g", 0, 0, 0.3265], ["Mo", "2h", 0.5, 0.5, 0.1691], ["Pd", "1d", 0.5, 0.5, 0.5]], "relaxed_in": "r²SCAN", "starting_structure": "a calculated one from the Alexandria database"}, "values": {"unscreened_plasma_energy_of_free_electrons_eV": 4.73, "least_unscreened_plasma_energy_over_polarisations_eV": 3.7, "polarisation_of_plasmon_and_onset": "across c", "lowest_plasmon_eV": 10.75, "interband_onset_eV": null, "reflectance_percent": {"450 nm": 51, "550 nm": 59, "633 nm": 60, "650 nm": 61}, "permittivity_at_633_nm": {"ε1": -4.7, "ε2": 23}, "dip_in_reflectance": {"wavelength_nm": 400, "reflectance_percent": 50}, "interband_ε2": {"0.5 eV": 100, "0.75 eV": 75, "1 eV": 59, "1.25 eV": 37, "1.5 eV": 32, "2 eV": 22, "3 eV": 18, "5 eV": 13}, "plasmonic_quality_−ε1/ε2_at_633_nm": 0.21, "colour_CIELAB": {"L*": 81, "a*": 0, "b*": 6, "C*": 6}, "sunlight_absorbed_by_an_opaque_piece_percent": 35, "daylight_through_a_10_nm_film_percent": 20, "width_of_hyperbolic_range_eV": 0.0, "absorption_of_a_small_sphere_in_water_um2_per_um3": {"400 to 700 nm": 13, "700 to 1350 nm": 3.7}, "mean_interband_ε2_from_800_to_2500_nm": 58}, "ground_state": {"method": "r²SCAN", "program": "dft", "energy_above_hull_meV_per_atom": 41, "magnetic_order": "none"}, "notes_on_the_results": {"notes": ["The free electrons' plasma energy is 4.73 eV (5.2 across c and 3.7 along c). The plasmon is given for light polarised across c, where the crystal conducts best. That polarisation's ε₁ first rises through zero at 2.74 eV, but with an ε₂ of 17 that is too damped to count as a plasmon. The lowest zero that is sharp, or has little loss, is the plasmon at 10.75 eV.", "Up to 8 eV, the mean ε₂ of the transitions between bands has a local peak of 22 at 3.6 eV. For light polarised across c, the ε₂ of the transitions between bands is already over 1 at 0.3 eV, the lowest energy that is looked at, so no onset is given. A clear window, in which it stays under 1 just above the plasmon, is looked for only where the plasmon lies under 5 eV.", "At 633 nm, depending on the polarisation, it reflects 61% across c and 58% along c, a contrast of 2 points by the unrounded values.", "The absorption of a small sphere of it in water has no strong, clear peak between 0.5 and 5 eV, but rises to 36 μm² per μm³ by 5 eV. The sphere's plasmon needs ε₁ near −3.5 and a small ε₂.", "From 2.38 eV to 2.73 eV, ε₁ is negative for one polarisation and positive for another, and that is the widest of several such stretches. But to count as hyperbolic it has to be larger in size than ε₂ in both, and no such range is 0.05 eV wide. Within that stretch it comes nearest at 2.50 eV, where ε is −2.8 + 18i across c and 2.8 + 18i along c."]}, "run_times": {"this_property": ["r²SCAN single point with independent-particle optics (6 atoms, 588 k-points, 147-point k-mesh for the optics, 101 bands, k·p interpolation between the k-points): 47 s on 4 vCPUs (AMD EPYC)."]}}